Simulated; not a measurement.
{"formula": "BaSr4In2", "space_group": "R-3m", "property": "relaxed structure and formation energy", "method": {"name": "r²SCAN", "program": "dft", "known_error": "On alloys and other crystals with few anions or none in our tests, it missed measured formation enthalpies by 0.05 eV per atom and volumes by 1.5% on average. Its competing phases and elements may have used any of our builds. Put on one zero, their energies agreed within 0.13 meV per atom in nine of ten, but about one magnetic run in fifty ended in another state."}, "notes": ["A learned potential took the relaxation's first steps, and DFT finished it. No distortion of lower symmetry was looked for, except any that an order of spins or orbitals brings, so the crystal may be unstable against one.", "The hull is built from a list of measured and predicted phases of these elements, in the same method. Most of those were relaxed by a learned potential and then loosely by DFT, which in a few left the potential's cell as it was.", "A label such as Sr1 counts that element's sites, in the structure's order.", "The formation energy is relative to bcc Ba, fcc Sr (ferromagnetic in r²SCAN, unlike the real metal; the moments lower that metal by about 8 meV per Sr atom) and tetragonal In.", "Our list of phases has no other structure of this formula, so none was compared."], "caution": "Some of these results are doubtful; see the notes after them.", "structure": {"cell": {"a": 5.936, "c": 28.687}, "sites": [["Ba", "3a", 0, 0, 0], ["Sr", "6c", 0, 0, 0.1362], ["Sr", "6c", 0, 0, 0.3926], ["In", "6c", 0, 0, 0.2569]], "relaxed_in": "r²SCAN", "before_relaxation": {"source": "a calculated one from the Alexandria database", "space_group": "R-3m", "cell": {"a": 5.971, "c": 28.595}, "sites": [["Ba", "3a", 0, 0, 0], ["Sr", "6c", 0, 0, 0.1374], ["Sr", "6c", 0, 0, 0.396], ["In", "6c", 0, 0, 0.2585]]}}, "values": {"formation_energy_eV_per_atom": -0.361, "energy_above_hull_meV_per_atom": 32, "cohesive_energy_eV_per_atom": 2.36, "band_gap_eV": 0.0, "states_at_fermi_level_per_eV_per_atom": 0.17, "unenhanced_sommerfeld_coefficient_mJ_per_K2_per_mol_of_atoms": 0.41, "density_g_per_cm3": 4.08, "volume_Å3_per_atom": 41.69, "magnetic_order": "none", "list_of_orders": [{"order": "weak moments", "energy_meV_per_magnetic_atom": 0}, {"order": "no moments", "energy_meV_per_magnetic_atom": 0.5}], "dimensions_of_bonding": 3, "is_polar": false, "nearest_neighbours_Å": {"Sr–In": 3.46, "Ba–Sr": 3.83}, "neighbours": {"Ba": "8 Sr (6 at 3.83 and 2 at 3.91 Å) and 6 In at 4.07 Å", "Sr1": "4 In (1 at 3.46 and 3 at 3.83 Å), 6 Sr (3 at 3.85 and 3 at 4.08 Å) and 1 Ba at 3.91 Å", "Sr2": "4 In (3 at 3.46 and 1 at 3.89 Å), 3 Ba at 3.83 Å and 3 Sr at 4.08 Å", "In": "8 Sr (4 at 3.46, 3 at 3.83 and 1 at 3.89 Å) and 3 Ba at 4.07 Å"}, "lowest_mixture_of_other_formulas": [{"formula": "Sr28In11", "space_group": "Imm2", "share_of_atoms": 0.796, "formation_energy_eV_per_atom": -0.388, "structure_is_from": "the Materials Project"}, {"formula": "Ba28In11", "space_group": "Imm2", "share_of_atoms": 0.187, "formation_energy_eV_per_atom": -0.395, "structure_is_by_analogy": true}, {"formula": "BaIn", "space_group": "Cmcm", "share_of_atoms": 0.017, "formation_energy_eV_per_atom": -0.579, "structure_is_from": "the Materials Project"}], "energy_above_that_mixture_meV_per_atom": 32}, "notes_on_the_results": {"notes": ["The states at the Fermi level are averaged over about 0.1 eV. Its bands overlap so little that this average may be what gives it most of them, so they and the Sommerfeld coefficient are only rough.", "This is the lowest state found from two collinear starts. The list's distances and energies, per Ba or In atom, are from rougher runs with fewer k-points, on the structure relaxed from parallel spins. With the two compared states relaxed and with the full k-points, this state lies 3.6 meV per Ba or In atom below parallel spins.", "Any gap is under 0.05 eV, as the valence and conduction bands touch or nearly do.", "Its bands, in r²SCAN, touch or overlap only slightly, and that functional can close a real gap."]}, "run_times": {"relaxation_and_ground_state": ["The learned potential PET-MAD, first guess at the structure, which DFT may not use (7 atoms): 11 s on 4 vCPUs (Intel Xeon).", "r²SCAN single point, 4 runs (7 atoms): from 6 s (108 k-points, light settings) to 15 s (108 k-points, spin-polarised, light settings) on 4 vCPUs, summing to 44 s.", "r²SCAN relaxation, 4 runs (7 atoms): from 8 s (338 k-points, 3 steps) to 28 s (338 k-points, spin-polarised, 5 steps) on 16 vCPUs (AMD EPYC), summing to 69 s.", "r²SCAN single point with band energies, 2 runs (7 atoms, 196 k-points): 10 s (bands at 100 k-points) and 14 s (bands at 304 k-points) on 16 vCPUs (AMD EPYC).", "r²SCAN single point with band energies, 2 runs (7 atoms, 196 k-points, bands at 22 k-points): 13 to 40 s each on 4 vCPUs.", "Together these used 32 vCPU-minutes."]}}